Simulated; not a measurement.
{"formula": "MnMoSe4", "space_group": "Cm", "property": "magnetic ground state among collinear orders", "method": {"name": "r²SCAN+rVV10", "program": "dft", "known_error": "On insulators without a U in our tests, it told rightly whether a magnet has a net moment or is an antiferromagnet in 124 of 135, missed measured ordered moments by 0.4 μB on average, and gave an order to 9 of 22 that really have none. Its competing phases and elements may have used any of our builds. Put on one zero, their energies agreed within 0.13 meV per atom in nine of ten, but about one magnetic run in fifty ended in another state."}, "notes": ["The moments are spins alone, and a site's is that within a sphere whose radius is about 0.4 of its atom's shortest bond.", "A label such as Se1 counts that element's sites, in the structure's order."], "caution": "Some of these results are doubtful; see the notes after them.", "values": {"magnetic_order": "antiferromagnetic", "kind_of_order_is_decided_in_this_method": true, "net_moment_μB_per_formula_unit": 0.0, "site_moments_μB": {"Mn": [2.92, -2.92], "Mo": [0.89, -0.89], "Se1": [0.09, -0.09], "Se2": [0.11, -0.11], "Se3": [0.05, -0.05]}, "list_of_orders": [{"order": "the ground state's order (spins opposed in none of the Mn–Mn pairs at 3.37 Å, all at 5.91 Å and all at 6.93 Å)", "energy_meV_per_magnetic_atom": -24}, {"order": "spins opposed in none of the Mn–Mn pairs at 3.37 Å, all at 5.91 Å and half at 6.93 Å (0.7 μB on Mo)", "energy_meV_per_magnetic_atom": -21}, {"order": "spins opposed in none of the Mn–Mn pairs at 3.37 Å, all at 5.91 Å and none at 6.93 Å (0.7 μB on Mo)", "energy_meV_per_magnetic_atom": -19.7}, {"order": "spins opposed in none of the Mn–Mn pairs at 3.37 Å, none at 5.91 Å and all at 6.93 Å (0.7 μB on Mo)", "energy_meV_per_magnetic_atom": -1.0}, {"order": "parallel spins on Mn with Mo opposed", "energy_meV_per_magnetic_atom": 0}, {"order": "spins opposed in all of the Mn–Mn pairs at 3.37 Å, none at 5.91 Å and half at 6.93 Å (no moment on Mo)", "energy_meV_per_magnetic_atom": 49}]}, "structure": {"cell": {"a": 13.522, "b": 3.405, "c": 6.005, "beta": 114.5}, "sites": [["Mn", "2a", 0, 0, 0], ["Mo", "2a", 0.495, 0, 0.5567], ["Se", "2a", 0.111, 0, 0.452], ["Se", "2a", 0.3868, 0, 0.0783], ["Se", "2a", 0.631, 0, 0.9896], ["Se", "2a", 0.8607, 0, 0.5756]], "relaxed_in": "r²SCAN+rVV10", "starting_structure": "a calculated one from the Alexandria database"}, "ground_state": {"method": "r²SCAN+rVV10", "program": "dft", "energy_above_hull_meV_per_atom": 158}, "notes_on_the_results": {"notes": ["By their coarse meshes of k-points, the list's energies can be several meV off.", "The crystal's relaxation moved far from the starting structure.", "Spins are opposed in all of the Mn–Mo pairs at 3.14 Å and in none of the Mn–Mn pairs at 3.40 Å.", "This is the lowest state found from 18 collinear starts. The list's distances and energies, per Mn or Mo atom, are from rougher runs with fewer k-points, on the structure relaxed from parallel spins. With the two compared states relaxed and with the full k-points, this state lies 40 meV per Mn or Mo atom below the state whose large Mn spins are parallel. The list leaves out further states, from +19.2 up.", "Calculated moments can open a gap as narrow as this crystal's in one that is really a metal, as r²SCAN's do in TaSe₂, though a real gap may also be wider."]}}